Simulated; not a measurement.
{"formula": "ScZrNi", "space_group": "Cm", "property": "plasma frequency and Fermi velocity", "method": {"name": "r²SCAN", "program": "The DFT code and BoltzTraP2 26.3.1", "known_error": "In our tests on 28 metals, its plasma frequencies missed the measured ones by 13% in the median and were mostly too high, most of all in the magnets Fe and FeSn, at 1.7 and 2.6 times the measured."}, "notes": ["BoltzTraP2 interpolated the bands from 1440 irreducible k-points. The sums over the Fermi surface are at 300 K, without spin–orbit coupling. The plasma frequency is Drude's, unscreened. All electrons are taken to have one mean free path λ, which isn't calculated. Correlations that make electrons heavier are left out.", "These are the figures of the magnetic order that is given, and can change much with that order."], "caution": "The crystal's structure or ground state is in some doubt; see the notes after the results.", "structure": {"cell": {"a": 11.31, "b": 3.319, "c": 7.419, "beta": 124.89}, "sites": [["Sc", "2a", 0, 0, 0], ["Sc", "2a", 0.4349, 0, 0.317], ["Zr", "2a", 0.1838, 0, 0.7636], ["Zr", "2a", 0.7559, 0, 0.4567], ["Ni", "2a", 0.4608, 0, 0.7004], ["Ni", "2a", 0.7204, 0, 0.062]], "relaxed_in": "r²SCAN", "starting_structure": "a calculated one from the Alexandria database"}, "values": {"plasma_frequency_eV": 2.1, "rms_fermi_velocity_1e5_m_per_s": 2.01, "resistivity_times_mean_free_path_1e-16_ohm_m2": 25.2, "lowest_plasma_frequency_eV": 1.37, "highest_plasma_frequency_eV": 2.83, "resistivity_times_mean_free_path_along_best_axis_1e-16_ohm_m2": 15.6, "resistivity_times_mean_free_path_along_worst_axis_1e-16_ohm_m2": 48.9, "spin_polarisation_of_current_percent": 8}, "ground_state": {"method": "r²SCAN", "program": "dft", "energy_above_hull_meV_per_atom": 70, "magnetic_order": "ferromagnetic", "kind_of_order_is_decided_in_this_method": false}, "notes_on_the_results": {"notes": ["The plasma frequency is 2.83 eV along b, 1.82 normal to the ab plane and 1.37 along a, with a root mean square of 2.10.", "The resistivity times λ is 15.6 × 10⁻¹⁶ Ω m² along b, 28.7 at 4° from the normal to the ab plane and 48.9 at 4° from a, with a harmonic mean of 25.2.", "The mean plasma frequency is 1.54 eV for the majority spin and 1.42 eV for the minority spin, which add in squares. In these sums the two spins have 0.45 and 0.34 states per eV and atom, with root-mean-square velocities of 1.97 and 2.07 × 10⁵ m/s. With one relaxation time, the current's spin polarisation is 8%, in favour of the majority spin.", "The remaining notes are on the crystal's structure and ground state.", "The crystal lies 70 meV per atom above another structure of this formula, one built by analogy with a form of ScNiSn, in space group Pnma.", "The magnetic order is undecided, since a rougher run with opposed spins, which are slight within the atomic spheres, ended near or below parallel spins and wasn't followed up. DFT often gives a metal weak moments that the real one lacks, so this one's may not be real."]}, "run_times": {"this_property": ["r²SCAN single point with band energies, 6 runs (6 atoms, 800 k-points, spin-polarised): from 40 s (bands at 184 k-points) to 1.8 min (bands at 518 k-points) on 16 vCPUs, summing to 5.7 min.", "BoltzTraP2, band interpolation and Boltzmann transport, 3 runs (6 atoms, 11 bands): from 5 s (184 irreducible k-points) to 11 s (1,440 irreducible k-points) on 4 vCPUs (Intel Xeon), summing to 22 s.", "Together these used 93 vCPU-minutes."]}}